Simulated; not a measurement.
{"formula": "Cs3Rb2OsO6", "space_group": "C2/m", "property": "band gap", "method": {"name": "HSE06, without phonons or spin–orbit coupling", "program": "dft", "known_error": "In our one test on a magnet of a 4d or 5d metal HSE06's gap was about 2 eV wider than the measured one, and in 44 magnetic insulators of 3d metals it missed by 0.7 eV on average."}, "notes": ["The least direct gap is taken within one spin.", "Spin–orbit coupling, which is left out, may change this gap.", "An atomic sphere holds only a third to three quarters of a 4d or 5d ion's spin.", "Coordinates of k are in the reciprocal axes of the conventional cell.", "The remaining notes are on the crystal's structure and ground state.", "The magnetic orders were compared without spin–orbit coupling, which is strong on Os, and can change which is lowest.", "r²SCAN can choose the wrong magnetic order, or give one to a crystal that really has none."], "caution": "Some of these results are doubtful; see the notes after them.", "structure": {"cell": {"a": 6.722, "b": 11.611, "c": 6.688, "beta": 109.36}, "sites": [["Cs", "2a", 0, 0, 0], ["Cs", "4g", 0, 0.3322, 0], ["Rb", "4h", 0, 0.1666, 0.5], ["Os", "2d", 0, 0.5, 0.5], ["O", "4i", 0.3273, 0, 0.6816], ["O", "8j", 0.1744, 0.3845, 0.6713]], "relaxed_in": "r²SCAN", "starting_structure": "a calculated one from the Alexandria database"}, "values": {"band_gap_eV": 1.3, "gap_type": "indirect", "valence_top_at": "zone-boundary point k = (0.5, 0.5, 0)", "conduction_bottom_at": "zone-boundary point k = (0.5, 0.5, −0.5)", "least_direct_gap_eV": 1.38, "least_direct_gap_at": "zone-boundary point k = (0.5, 0.5, −0.5)", "band_gap_with_spin_orbit_eV": null, "sizes_of_the_largest_moments_within_atomic_spheres_μB": {"Os": 0.42}}, "ground_state": {"method": "r²SCAN", "program": "dft", "energy_above_hull_meV_per_atom": 6, "band_gap_eV": 0.15, "band_gap_with_spin_orbit_eV": 0.15, "magnetic_order": "ferromagnetic", "kind_of_order_is_decided_in_this_method": false}, "notes_on_the_results": {"notes": ["Both edges belong to the majority spin.", "HSE06 can hold up moments and open a false gap in a compound of a 4d or 5d metal that is really a metal, as many ruthenates and molybdates are.", "HSE06 with spin–orbit coupling isn't set up here for magnets. The change that the coupling makes in r²SCAN would leave a gap of 1.30 eV, but what it does to this partly filled shell there needn't hold in HSE06.", "The remaining notes are on the crystal's structure and ground state.", "The magnetic order is undecided, since an order that lay near or below parallel spins in rougher runs has no final run on this structure.", "A distortion to a lower symmetry strains the crystal by up to 0.4% and shifts atoms by up to 0.02 Å, which is averaged out in the structure that is given."]}, "run_times": {"this_property": ["HSE06 single point with band energies, 2 runs (12 atoms, 3×3×3 k-mesh, spin-polarised): 41 s (bands at 11 k-points) and 77 s (bands at 7 k-points) on 16 vCPUs (Intel Xeon)."]}}